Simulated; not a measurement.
{"formula": "Tl3Ce3HfS8", "space_group": "R-3m", "property": "electric field gradients and quadrupole couplings", "method": {"name": "r²SCAN+rVV10", "program": "dft", "known_error": "In our tests on 74 crystals, none a known magnet or with a U, 83 quadrupole couplings lay typically 10% from the measured ones, but small ones can be far off, and in four salts with nearly degenerate d orbitals Fe's Mössbauer splittings were mostly 1.6 to 3 times too large."}, "notes": ["The gradients are for atoms at rest. Vzz is the tensor's principal value of largest size. A coupling is the size of eQVzz/h, for the isotope's tabulated quadrupole moment Q (Stone, IAEA, INDC(NDS)-0833, 2021). A site's number counts its element's sites in the structure's order.", "Spin–orbit coupling is left out, which can move the gradients at and beside Tl, Ce and Hf. In our tests it moved some heavy elements' by next to nothing, and Bi's in Bi₂Se₃ by over half.", "We haven't compared a gradient at Tl with measurement, so the known error doesn't cover it.", "The gradients are those of the magnetic state, whose order, uneven filling of the orbitals or slight distortion can give a site a gradient or an asymmetry that the structure's symmetry forbids. Where it makes a site's atoms differ, the largest is given. An NQR line leaves out the hyperfine field of that order, which would split it.", "The remaining notes are on the crystal's structure and ground state.", "r²SCAN leaves the 4f electron of trivalent Ce at the Fermi level, which can make an insulator a metal. A partly filled 4f shell has several states in r²SCAN, and a calculation can end in one that is up to 0.1 eV per atom above the lowest.", "Beside the open 4f shell of trivalent Ce, Eu or Yb, the gap in r²SCAN+rVV10 usually opens at the 4f levels, and was 4 to 8 times too narrow in our tests on five oxides.", "r²SCAN+rVV10 can choose the wrong magnetic order, or give one to a crystal that really has none."], "caution": "The crystal's structure or ground state is in some doubt; see the notes after the results.", "values": {"sites": {"Tl": {"Vzz_1e21_V_per_m2": -7.85, "asymmetry": 0.21}, "Ce": {"Vzz_1e21_V_per_m2": null}, "Hf": {"Vzz_1e21_V_per_m2": 1.27, "asymmetry": 0.0, "isotope": "177Hf", "quadrupole_coupling_size_MHz": 104, "highest_NQR_line_MHz": 22.2}, "S1": {"Vzz_1e21_V_per_m2": 2.02, "asymmetry": 0.0, "Vzz_axis": "along c", "isotope": "33S", "quadrupole_coupling_size_MHz": 3.4, "highest_NQR_line_MHz": 1.7}, "S2": {"Vzz_1e21_V_per_m2": -1.24, "asymmetry": 0.31, "Vzz_axis": "at right angles to c", "isotope": "33S", "quadrupole_coupling_size_MHz": 2.09, "highest_NQR_line_MHz": 1.06}}}, "structure": {"cell": {"a": 8.161, "c": 22.329}, "sites": [["Tl", "9d", 0.5, 0, 0.5], ["Ce", "9e", 0.5, 0, 0], ["Hf", "3a", 0, 0, 0], ["S", "6c", 0, 0, 0.264], ["S", "18h", 0.1515, 0.8485, 0.0647]], "relaxed_in": "r²SCAN+rVV10", "starting_structure": "a calculated one from the Alexandria database"}, "ground_state": {"method": "r²SCAN+rVV10", "program": "dft", "energy_above_hull_meV_per_atom": 46, "magnetic_order": "antiferromagnetic", "kind_of_order_is_decided_in_this_method": false}, "notes_on_the_results": {"notes": ["In 10²¹ V/m², Vzz comes out as +7.01 (asymmetry 0.05) at Ce. That isn't given as a value, since the f shell may be partly filled, and this calculation can't be relied on for which of its orbitals are filled.", "By Löwdin's projections, S1's p orbital along the axis of Vzz holds 1.53 electrons, and the two across it 1.57 each on average; S2's p orbital along the axis of Vzz holds 1.57 electrons, and the two across it 1.57 each on average. These counts move charge from anions to cations, so they compare only between sites with like neighbours, and to about 0.03 electron. In our tests an imbalance of under 0.2 electron followed the gradient poorly.", "The remaining notes are on the crystal's structure and ground state.", "The magnetic order is undecided, since the lowest states are too close to rank with confidence.", "The magnetic order is in doubt, since the runs that ranked the orders may have filled the orbitals differently.", "The ground state's band edges weren't searched for again with spin–orbit coupling, so its gap with that may be too wide."]}, "run_times": {"this_property": ["r²SCAN+rVV10 single point with electric field gradients (30 atoms, 54 k-points, spin-polarised): 24 min on 16 vCPUs (Intel Xeon).", "r²SCAN+rVV10 single point (30 atoms, 54 k-points, spin-polarised): 28 min on 16 vCPUs (Intel Xeon).", "Together these used 14 vCPU-hours."]}}